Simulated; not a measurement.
{"formula": "Mg2Rh", "space_group": "Cmcm", "property": "Bader charges", "method": {"name": "r²SCAN, with Bader's analysis of the density", "program": "our DFT code", "known_error": "In our tests on over 100 crystals, our DFT code's and VASP's mean charges of an element differed by 0.01 e in the median, and by about 0.3 e at most, in perchlorates, where our DFT code's match a calculation with all the electrons."}, "notes": ["Sites are numbered by element in the order of the structure's list, and are given only where an element's atoms differ by 0.05 e or more.", "A Bader charge is not an oxidation state: in a salt it's usually smaller, and in an alloy it also counts how the atoms share the space.", "Our own script averages the atoms' charges, and gives any maximum of the density on a bond between two like atoms of a non-metal or metalloid to those atoms.", "Electrons between the atoms, as in an electride, count as an atom's unless the density has a maximum there."], "caution": "The crystal's structure or ground state is in some doubt; see the notes after the results.", "values": {"mean_charges_e": {"Mg": 1.5, "Rh": -3.0}, "charges_of_unlike_sites_e": {"Mg1": 1.54, "Mg2": 1.46}, "mean_basin_volumes_Å3": {"Mg": 6.2, "Rh": 36.5}}, "structure": {"cell": {"a": 3.207, "b": 13.604, "c": 4.482}, "sites": [["Mg", "4c", 0, 0.0635, 0.25], ["Mg", "4c", 0, 0.7439, 0.25], ["Rh", "4c", 0, 0.399, 0.25]], "relaxed_in": "r²SCAN", "starting_structure": "a calculated one from the Alexandria database"}, "ground_state": {"method": "r²SCAN", "program": "our DFT code", "energy_above_hull_meV_per_atom": 31, "magnetic_order": "none"}, "notes_on_the_results": {"notes": ["The remaining notes are on the crystal's structure and ground state.", "The crystal lies 31 meV per atom above another structure of this formula, one from the Materials Project in space group I4/mmm."]}, "run_times": {"this_property": ["Our DFT code, r²SCAN single point with Bader charges (6 atoms, 900 k-points): 15 s on 4 vCPUs (AMD EPYC)."]}}